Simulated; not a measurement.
{"formula": "GeO", "space_group": "Pca2_1", "property": "point defect", "of": {"defect": "Al on Ge's site"}, "method": {"name": "r²SCAN+rVV10 supercell at one k-point, searched from several starting structures in PBEsol, corrected for its size, and set against HSE06's band edges", "program": "VASP 6.6.1, with our DFT code for the band edges and the permittivity, and pydefect 0.10.1 for the correction"}, "notes": ["Charges from +1 to −1 were calculated, in a supercell of 64 atoms whose images lie 10.5 Å apart. There, at one mean-value k-point, away from Γ, VASP relaxed eight defect structures with PBEsol, and then, with r²SCAN+rVV10, the best at each charge that the defect held. A relaxation stops, often at its first step in the second functional, once it is predicted to gain under 4 meV more in the first or 8 meV in the second, and that gain is counted. One that runs out of steps may have up to 50 meV left. The size correction (after Kumagai and Oba) uses a static permittivity of 8.1 to 11.7 by axis.", "The remaining notes are on the crystal's structure and ground state.", "The gap in r²SCAN+rVV10 is typically 20 to 30% too narrow, by our tests."], "caution": "Some of these results are doubtful; see the notes after them.", "values": {"host_band_gap_eV": 2.71, "stable_charges": [1, 0, -1], "transition_levels": [{"charges": "+1/0", "above_valence_band_eV": 0.71, "below_conduction_band_eV": 2.01}, {"charges": "0/-1", "above_valence_band_eV": 1.44, "below_conduction_band_eV": 1.27}], "formation_energy_with_fermi_level_at_valence_band_top_eV": {"+1": 1.98, "0": 2.68, "-1": 4.12}, "formation_energy_with_fermi_level_in_mid_gap_eV": 2.68, "growth_for_these_energies": {"favours_the_defect": "most", "chemical_potentials_from_elements_at_0_K_eV": {"Al": -4.15, "Ge": 0.0}, "in_equilibrium_with": ["the phases into which the crystal would decompose, in its place", "elemental Ge", "solid GeO₂ from the Materials Project", "solid Al₂GeO₅ (structure by analogy)"]}, "unpaired_electrons": {"+1": 0, "0": 1, "-1": 0}, "capture_of_a_carrier": {"charge_before": -1, "captures": "hole", "zero_phonon_line_eV": 1.44, "relaxation_energy_eV": 1.05, "mean_phonon_energy_meV": 28, "huang_rhys_factor": null, "classical_barrier_to_nonradiative_capture_eV": 0.04, "emission_peak_if_radiative_eV": null, "emission_width_at_300_K_eV": null}}, "structure": {"cell": {"a": 5.054, "b": 5.268, "c": 4.739}, "sites": [["Ge", "4a", 0.0372, 0.22, 0], ["O", "4a", 0.1232, 0.0951, 0.369]], "relaxed_in": "r²SCAN+rVV10", "starting_structure": "a guess, made by putting other elements into another crystal's structure, and relaxing or resizing it with learned potentials"}, "ground_state": {"method": "r²SCAN+rVV10", "program": "our DFT code", "energy_above_hull_meV_per_atom": 170, "magnetic_order": "none"}, "notes_on_the_results": {"notes": ["Aligned by the mean electrostatic potential, HSE06's valence-band top lies 0.26 eV below r²SCAN+rVV10's, and its conduction-band bottom 0.29 eV above r²SCAN+rVV10's, whose gap is 2.16 eV with the supercell's settings. Unless it is said below, a deep level stays put while those edges move, so its depth changes by that edge's shift.", "At a charge of −1, it has 3 O at 1.81 to 1.85 Å, where Ge had 3 O at 1.92 to 1.95 Å, and one Ge atom has moved 1.0 Å towards the defect's site. At a charge of 0, with one unpaired electron and 43% of the atoms' spin on one Al, it has 3 O at 1.79 Å, where Ge had 3 O at 1.92 to 1.95 Å, and lies 0.3 Å off the site. At a charge of +1, it has 3 O at 1.71 Å, where Ge had 3 O at 1.92 to 1.95 Å, and lies 0.7 Å off the site.", "These energies put the crystal 170 meV per atom above its competing phases of other formulas, so it is taken as level with them, which narrows the chemical potentials' range or fixes them.", "At a charge of −1 the defect can capture a hole from the valence-band top, which frees 1.44 eV. The atoms then move, by 10.6 amu^½ Å in mass-weighted distance, and give 1.05 eV to phonons, so the emission peaks at 0.39 eV. Of that relaxation, 0.16 eV is the correction for the cell's size, mostly for the ions' polarisation beyond it. The motion and its forces are only those within the cell. By the forces that set off that motion, the phonons' mean energy is 28 meV, and so the Huang–Rhys factor is 38. That makes the band 0.40 eV wide at half its height in the cold, and 0.58 eV at 300 K. The two states' parabolas cross 0.04 eV up, which is the classical barrier to capture without light. Any error in HSE06's gap passes into these energies. Stiff modes rule the phonons' mean energy, and far softer ones the atoms' motion, so that Huang–Rhys factor can't be trusted. By these energies so much of what the capture frees goes to phonons that it would hardly give light, so its peak and width are only for information. In our tests in GaN, this method's emission peaks were 0.15 to 0.9 eV too low.", "O₂ is taken as no richer than at 1000 K and 1 bar, and all else is at 0 K. No growth is in equilibrium with so unstable a crystal. Its own atoms' chemical potentials are on average 0.17 eV higher than those that are used, and one element's may be many times that, which would shift the formation energies, but not the levels.", "Only the nearest neighbours are listed, so longer bonds may be left out. HSE06 often makes so wide a gap too narrow, by a few tenths of an eV or, in the widest, by over 2 eV, so levels may lie further from one edge or both than is given, and one just inside the true gap may be missed. The edges' error also passes into the formation energies of charged states, and of those with a shallow or localised carrier."], "on_the_method": {"known_error": "Twenty donors' levels were 0.15 eV from measured ones on average, but the seven deeper than 0.1 eV were 0.4 off and the worst 1.4; formation energies were 0.5 eV off for Schottky and Frenkel pairs, nearly all in halides, and a like calculation of neutral oxygen vacancies was 0.8 eV off."}}, "run_times": {"this_property": ["Our DFT code, r²SCAN single point, 2 runs (8 atoms): 8 s (96 k-points) and 16 s (300 k-points) on 4 vCPUs (AMD EPYC).", "Our DFT code, r²SCAN single point with band energies, 2 runs (8 atoms, 96 k-points): 10 s (bands at 21 k-points) and 19 s (bands at 114 k-points) on 4 vCPUs (AMD EPYC).", "Our DFT code, HSE06 single point with band energies (8 atoms, 5×5×5 k-mesh, bands at 2 k-points): 34 s on 16 vCPUs (AMD EPYC).", "Our DFT code, r²SCAN single point with band energies (8 atoms, 192 k-points, bands at 4 k-points): 9 s on 4 vCPUs (AMD EPYC).", "Our DFT code, r²SCAN DFPT Γ-point phonons, permittivity and Born charges with their ground state (8 atoms, 108 k-points, further k-points of its own for the field's response): 20 s on 16 vCPUs (AMD EPYC).", "pydefect, finite-size charge corrections, 17 runs: 2 to 4 s each on 4 vCPUs (AMD EPYC), summing to 43 s.", "Its runs, timed or not, include those on the perfect crystal, and any on an element, but not those behind its hull of competing phases."]}}